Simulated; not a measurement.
{"property": "XPS core-level shifts at a defect", "host": "monoclinic ZrO₂", "formula": "ZrO2", "space_group": "P2_1/c", "defect": "Si on a site of Zr next to an interstitial H", "symbol": "Si_Zr–H_i(-1)", "charge": -1, "series": ["Core-level shifts of Si in monoclinic ZrO₂", "Core-level shifts of the host's atoms around a guest on a site of Zr next to an interstitial H in monoclinic ZrO₂"], "method": "Every value is calculated by DFT, and not measured, in the plane-wave PAW program VASP 6.6.1. The cell has 144 sites, on a lattice from r²SCAN in our DFT code, with one mean-value k-point, a cutoff of 410 eV and the PAW files H, O, Si_GW and Zr_sv. The start is the lowest state of this charge in an earlier search of many sites, shapes and spins, in r²SCAN and HSE06. Its relaxation is in the meta-GGA r²SCAN, as a closed shell. That state's bonds, charges and core levels are used to choose at most three atoms, within 5.5 Å of the defect. On that structure, r²SCAN, the screened hybrid HSE06 and the GGA PBEsol give each one's binding energy as the difference of two total energies (ΔSCF), without and with a whole core hole. Its electron leaves the cell, the valence electrons relax, and the atoms and the other core electrons are held. The hole has no spin, and there is no spin–orbit coupling. Such an energy holds a constant of the PAW file, so only its shift is given, from a reference in the same supercell. Our own code aligns each cell with the perfect one by its far atoms' core levels, and takes out the potential of a charged defect's images, as Kumagai and Oba's point charges (Phys. Rev. B 89, 195205) in the crystal's calculated static permittivity. Bader charges are from critic2, with the smooth valence density summed in the whole density's basins, so they can differ from all-electron ones. The warm-ups start from neutral atoms' density, which in a charged cell draws a harmless warning from VASP's mixer (BRMIX).", "definitions": "A positive shift is to a higher binding energy. It's that between two peaks of one sample, with one Fermi level, in the limit of few defects. A defect that moves the Fermi level also moves all the peaks together, which isn't counted. A charged defect's own potential is counted, with no screening by free carriers or by a nearby defect of the other sign. The initial-state part is from the Kohn–Sham core level in the ground state, and the screening part is the rest, which is negative where the electrons screen the hole better than at the reference. The final state is the one that an SCF with a closed shell reached, and there are no satellites, widths or intensities. Few atoms lie beside a dilute defect, so a shift doesn't show that its peak could be seen. A small v is a vacancy.", "lab_check": "This method missed its lab check, whose mark was a mean miss of 25%. On 36 shifts of a host's atom with one or two known bonds changed, r²SCAN's mean miss was 0.63 eV, or 56% of the measured shifts' mean size (59% in HSE06 and 52% in PBEsol). Of the 34 that were measured at 0.3 eV or more, it gave 33 the right sign and 1 almost no shift, but it gave the smaller shift of Si–H in silicon the wrong sign. All are lines of O, C, Si, Ge or As, so no metal's line was checked, and none was measured at a lone defect in a bulk crystal. They are of the same bond at a surface, at an interface or in a film, where its strain, screening and charge differ. Our shift was too large in 13 of the 14 where our defect was charged (mostly O–H), and too small in 15 of the 22 where it was neutral. On 6 shifts between two forms of a guest, mostly in heavily doped or implanted samples, r²SCAN's mean miss was 2.55 eV (89%), with every sign right. Most of that miss is from two shifts in SiO₂ between forms of opposite charge, which it made about 2.5 times too large.", "known_error": "In our tests in r²SCAN, a cell about twice as large moved 35 shifts at 16 charged defects by a mean 0.02 eV (1.5% of their mean size) and at most 0.08, and 12 shifts at 6 neutral ones by a mean 0.04 eV (6%) and at most 0.15, at a deep defect in silicon. A cutoff of 600 eV with harder PAW files for the light elements moved 20 shifts by a mean 0.01 eV (0.7%). Like atoms' core levels in the perfect cells differ by up to 0.04 eV, and mostly by under 0.01, so a shift of under 0.1 eV means little. Searching 61 defects again, with three times the random moves, found a lower state at 7 of their 183 stable charges (4%).", "notes": ["H has no core level.", "In our tests on a few gas molecules, the frozen core of this PAW file for Si made Si 2p shifts about 10% larger than all-electron ΔSCF's in PySCF with bonds to F or Cl, and about 20% with bonds to O."], "lines": [{"line": "Si 2p", "atom": "Si1", "which": "the defect's own Si", "neighbours_in_r²SCAN": "1 H at 1.40 Å and 3 O at 1.63 to 1.66 Å", "Bader_charge_in_r²SCAN_e": 3.03, "against": "the line of Si_Zr(0) in the same crystal", "shift_eV": {"r²SCAN": -1.57, "HSE06": -1.63, "PBEsol": -1.47}, "agreement_between_methods": "The three methods agree on the sign. They span 0.16 eV, or 10% of their mean size.", "parts_in_r²SCAN_eV": {"initial_state": -1.65, "screening": 0.08}, "alignment_and_images_included_in_r²SCAN_eV": -0.15, "reference_sites_in_r²SCAN": [{"neighbours": "4 O at 1.64 to 1.71 Å", "Bader_charge_e": 3.15}]}, {"line": "O 1s", "atom": "O3", "which": "the O whose bonds the defect changes most, or one of several such, which is on or near a site of its own, 1.6 Å from the nearest part of the defect", "neighbours_in_r²SCAN": "1 Si at 1.63 Å and 2 Zr at 2.12 to 2.22 Å", "Bader_charge_in_r²SCAN_e": -1.51, "against": "the line of O on the same kind of site in the perfect crystal", "shift_eV": {"r²SCAN": 0.97, "HSE06": 0.97, "PBEsol": 0.88}, "shift_from_the_mean_line_of_all_its_sites_eV": {"r²SCAN": 0.74, "HSE06": 0.72, "PBEsol": 0.65}, "agreement_between_methods": "The three methods agree on the sign. They span 0.09 eV, or 10% of their mean size.", "parts_in_r²SCAN_eV": {"initial_state": 0.38, "screening": 0.59}, "alignment_and_images_included_in_r²SCAN_eV": -0.21, "reference_sites_in_r²SCAN": [{"share": 0.5, "neighbours": "4 Zr at 2.15 to 2.27 Å", "Bader_charge_e": -1.36, "shift_from_the_mean_eV": 0.22}, {"is_this_atom's": true, "share": 0.5, "neighbours": "3 Zr at 2.05 to 2.16 Å", "Bader_charge_e": -1.3, "shift_from_the_mean_eV": -0.22}]}, {"line": "O 1s", "atom": "O6", "which": "of the O at and around the defect, the one with the largest initial-state shift, which is on or near a site of its own, 2.1 Å from the nearest part of the defect", "neighbours_in_r²SCAN": "3 Zr at 2.08 to 2.13 Å", "Bader_charge_in_r²SCAN_e": -1.29, "against": "the line of O on the same kind of site in the perfect crystal", "shift_eV": {"r²SCAN": -0.83, "HSE06": -0.88, "PBEsol": -0.77}, "shift_from_the_mean_line_of_all_its_sites_eV": {"r²SCAN": -0.61, "HSE06": -0.63, "PBEsol": -0.55}, "agreement_between_methods": "The three methods agree on the sign. They span 0.11 eV, or 13% of their mean size.", "parts_in_r²SCAN_eV": {"initial_state": -0.77, "screening": -0.06}, "alignment_and_images_included_in_r²SCAN_eV": -0.2, "reference_sites_in_r²SCAN": [{"is_this_atom's": true, "share": 0.5, "neighbours": "4 Zr at 2.15 to 2.27 Å", "Bader_charge_e": -1.36, "shift_from_the_mean_eV": 0.22}, {"share": 0.5, "neighbours": "3 Zr at 2.05 to 2.16 Å", "Bader_charge_e": -1.3, "shift_from_the_mean_eV": -0.22}]}], "structure_in_r²SCAN": {"shape": "One Si lies 0.78 Å from a 7-fold site of Zr, with 1 H at 1.40 Å and 3 O at 1.63 to 1.66 Å. One H lies between the sites, with 1 Si at 1.40 Å and 4 O at 2.06 to 2.30 Å. Those two atoms are 1.40 Å apart.", "largest_force_eV_per_Å": 0.03, "triplet_above_the_closed_shell_at_this_structure_and_k_point_eV": 4.14, "nearest_and_most_shifted_atoms": {"columns": "atom, x, y and z (Å from the defect's middle), Bader charge (e), and initial-state shift (eV; O 1s, Si 2p and Zr 3d) from its own site in the perfect crystal, or for one of the defect's own atoms from its reference", "rows": ["Si1 -0.643 0.201 -0.195 +3.03 -1.65", "H2 0.644 -0.201 0.195 -0.61 –", "O3 -1.164 1.438 0.733 -1.51 +0.38", "O4 -1.763 -0.996 -0.238 -1.50 +0.44", "O5 -0.774 0.701 -1.772 -1.50 +0.45", "O6 0.852 -1.685 1.612 -1.29 -0.77", "O7 1.315 -1.737 -1.280 -1.29 -0.63", "O8 1.334 1.165 1.835 -1.30 -0.72", "O9 1.821 1.239 -1.153 -1.31 -0.72", "Zr10 -2.518 -0.506 -2.266 +2.63 +0.01", "Zr11 2.292 -2.613 0.439 +2.66 -0.32", "O12 3.537 -1.138 -0.293 -1.29 -0.29", "Zr13 1.860 -0.475 3.040 +2.65 -0.33", "O14 -3.525 1.102 -0.971 -1.36 -0.05", "Zr15 2.710 -0.463 -2.165 +2.67 -0.31", "Zr16 2.269 2.513 0.425 +2.67 -0.28", "O17 3.201 -1.885 2.305 -1.30 -0.40"]}, "references": {"Si_Zr(0)": "One Si lies 0.75 Å from a 7-fold site of Zr, with 4 O at 1.64 to 1.71 Å."}, "primitive_cell_Å": ["5.1534 0.0000 -0.0098", "0.0000 5.2249 0.0000", "-0.8617 0.0000 5.2606"], "supercell_matrix": [[-1, -2, -1], [1, -2, 1], [-2, 1, 1]], "nearest_image_Å": 12.5}, "run_times": ["r²SCAN relaxation in VASP, with core levels and a triplet's single point, 2 runs (144 to 145 atoms): 1,178 to 1,615 s each on 16 vCPUs (AMD EPYC, Intel Xeon).", "r²SCAN relaxation of the perfect cell in VASP, with core levels and Bader charges (144 atoms): 405 s on 16 vCPUs (AMD EPYC).", "r²SCAN single point in VASP, and its Bader charges in critic2, 3 runs (144 to 145 atoms): 306 to 344 s each on 16 vCPUs (AMD EPYC).", "r²SCAN single points without a core hole and with each, in VASP, from a semilocal warm-up, 3 runs (144 to 145 atoms): 296 to 598 s each on 16 vCPUs (AMD EPYC).", "HSE06 single point without a core hole, in VASP, from a semilocal warm-up, 3 runs (144 to 145 atoms): 1,082 to 1,507 s each on 16 vCPUs (AMD EPYC, Intel Xeon).", "HSE06 single point with a core hole, in VASP, from a semilocal warm-up, 6 runs (144 to 145 atoms): 782 to 1,341 s each on 16 vCPUs (AMD EPYC, Intel Xeon).", "PBEsol single points without a core hole and with each, in VASP, from a semilocal warm-up, 3 runs (144 to 145 atoms): 230 to 523 s each on 16 vCPUs (AMD EPYC, Intel Xeon).", "PBEsol single point without a core hole, in VASP, from a semilocal warm-up (144 atoms): 140 s on 16 vCPUs (AMD EPYC)."]}